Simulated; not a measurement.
{"formula": "FeRu4Al5", "space_group": "P4/mmm", "property": "electric field gradients and quadrupole couplings", "method": {"name": "r²SCAN", "program": "dft", "known_error": "In our tests on 74 crystals, none a known magnet or with a U, 83 quadrupole couplings lay typically 10% from the measured ones, but small ones can be far off, and in four salts with nearly degenerate d orbitals Fe's Mössbauer splittings were mostly 1.6 to 3 times too large."}, "notes": ["The gradients are for atoms at rest. Vzz is the tensor's principal value of largest size. A coupling is the size of eQVzz/h, for the isotope's tabulated quadrupole moment Q (Stone, IAEA, INDC(NDS)-0833, 2021). A site's number counts its element's sites in the structure's order.", "The gradients are those of the magnetic state, whose order, uneven filling of the orbitals or slight distortion can give a site a gradient or an asymmetry that the structure's symmetry forbids. Where it makes a site's atoms differ, the largest is given. An NQR line leaves out the hyperfine field of that order, which would split it.", "The remaining notes are on the crystal's structure and ground state.", "r²SCAN puts the magnetic metals Cr, Fe and Co too low in energy beside many of their compounds, so one that has been made can seem unstable, most of all where that element is among its competing phases.", "r²SCAN can give a metal moments that are too large, or that the real one lacks, and can choose the wrong order."], "caution": "Some of these results are doubtful; see the notes after them.", "values": {"sites": {"Fe": {"Vzz_1e21_V_per_m2": 1.67, "asymmetry": 0.94}, "Ru1": {"Vzz_1e21_V_per_m2": null}, "Ru2": {"Vzz_1e21_V_per_m2": -1.47, "asymmetry": 0.41, "isotope": "101Ru", "quadrupole_coupling_size_MHz": 16.3, "highest_NQR_line_MHz": 4.75}, "Al1": {"Vzz_1e21_V_per_m2": -0.09, "asymmetry": 0.34, "Vzz_axis": "along c", "isotope": "27Al", "quadrupole_coupling_size_MHz": 0.335, "highest_NQR_line_MHz": 0.098}, "Al2": {"Vzz_1e21_V_per_m2": 0.79, "asymmetry": 0.22, "Vzz_axis": "along c", "isotope": "27Al", "quadrupole_coupling_size_MHz": 2.78, "highest_NQR_line_MHz": 0.827}, "Al3": {"Vzz_1e21_V_per_m2": -0.08, "asymmetry": 0.19, "Vzz_axis": "along c (towards a neighbouring Al)", "isotope": "27Al", "quadrupole_coupling_size_MHz": 0.284, "highest_NQR_line_MHz": 0.085}}}, "structure": {"cell": {"a": 3.026, "c": 14.426}, "sites": [["Fe", "1a", 0, 0, 0], ["Ru", "2g", 0, 0, 0.1898], ["Ru", "2g", 0, 0, 0.3973], ["Al", "1d", 0.5, 0.5, 0.5], ["Al", "2h", 0.5, 0.5, 0.0989], ["Al", "2h", 0.5, 0.5, 0.2963]], "relaxed_in": "r²SCAN", "starting_structure": "a calculated one from the Alexandria database"}, "ground_state": {"method": "r²SCAN", "program": "dft", "energy_above_hull_meV_per_atom": 49, "magnetic_order": "antiferromagnetic"}, "notes_on_the_results": {"notes": ["In 10²¹ V/m², Vzz comes out as +0.44 (asymmetry 0.57) at Ru1. That isn't given as a value, since it changes much with the k-points.", "At Al1, a coarser mesh of k-points changes the gradient by 19%.", "At Al3, a coarser mesh of k-points changes the gradient by 9%.", "By Löwdin's projections, Al1's p orbital along the axis of Vzz holds 0.71 electrons, and the two across it 0.70 each on average; Al2's p orbital along the axis of Vzz holds 0.75 electrons, and the two across it 0.78 each on average; Al3's p orbital along the axis of Vzz holds 0.71 electrons, and the two across it 0.71 each on average. These counts move charge from anions to cations, so they compare only between sites with like neighbours, and to about 0.03 electron. In our tests an imbalance of under 0.2 electron followed the gradient poorly.", "At Fe and Ru2, a coarser mesh of k-points may change the gradient by up to a quarter, or by 0.04 × 10²¹ V/m² where it is small.", "Where the asymmetry is near 1, Vzz's sign and axis say little.", "The remaining notes are on the crystal's structure and ground state.", "In its magnetic order, a distortion strains the crystal by up to 0.3%, which is averaged out in the structure that is given."]}, "run_times": {"this_property": ["r²SCAN single point with electric field gradients, 2 runs (20 atoms, spin-polarised): 55 s (336 k-points) and 82 s (720 k-points) on 16 vCPUs (AMD EPYC).", "r²SCAN single point (20 atoms, 336 k-points, spin-polarised): 60 s on 16 vCPUs (AMD EPYC).", "Together these used 53 vCPU-minutes."]}}